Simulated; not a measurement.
{"formula": "CaTiN2", "space_group": "Pna2_1", "property": "orbital make-up of the electronic states", "method": {"name": "r²SCAN, with Löwdin's projections of the states", "program": "our DFT code", "known_error": "In our tests on 61 crystals, our DFT code and VASP agreed within 0.05 eV on a centre and 1 point on a share nine times in ten, but another choice of orbitals often changes a share by 10 to 60% of itself, and typically moves a centre by 0.1 eV, or by 0.3 for an early metal's d and 0.7 for a metal's p."}, "notes": ["Our DFT code projects the states on free atoms' orbitals, made orthogonal by Löwdin's method, and our own script averages over energy, so counts and shares are approximate.", "A shell's centre is the mean energy of the middle 80% of its filled states, over all its element's atoms, and its marks are the means around their 10% and 90% points. Its count includes its share of the bonds, so a formally empty shell has one too.", "What a shell has below the lowest energy that is counted, as in the 2s bands of N, O and F, is left out, so its count can be short.", "Energies are from the valence-band top, and states are counted down to −12 eV. A shell may have gaps between its marks, so its centre is a mean and needn't be a level. Weight in a distant band can pull a mark far out, and the centre too.", "The shares of the highest filled and the lowest empty state are means over any states that are degenerate with them. Those within 0.3 eV can differ, since a flatter band nearby can outweigh that state.", "The rest of the states lies in shells that aren't named, such as most elements' outer s, or in no orbital, as between the atoms. Most metals' empty p shells aren't projected on, so their neighbours' counts and shares take in part of that weight.", "The empty d shell of Ca is projected on for the shares, and not for the counts.", "The d shell of Ca is wide enough to take in part of the neighbours' states, so its weight in the filled states can be too high.", "The remaining notes are on the crystal's structure and ground state.", "The gap in r²SCAN is typically 20 to 30% too narrow, by our tests."], "values": {"filled_shells": {"Ti 3d": {"electrons_per_atom": 2.3, "centre_eV": -2.26, "lower_mark_eV": -3.0, "upper_mark_eV": -1.2}, "N 2p": {"electrons_per_atom": 4.4, "centre_eV": -1.85, "lower_mark_eV": -2.9, "upper_mark_eV": -0.7}}, "shares_within_0.3_eV_of_the_valence_band_top_percent": {"N 2p": 88, "Ca 3d": 5, "Ti 3d": 3, "the rest": 4}, "shares_within_0.3_eV_of_the_conduction_band_bottom_percent": {"Ti 3d": 68, "Ca 3d": 23, "N 2p": 5, "the rest": 4}, "shares_of_the_highest_filled_state_percent": {"N 2p": 94, "Ca 3d": 1, "Ti 3d": 1, "the rest": 4}, "shares_of_the_lowest_empty_state_percent": {"Ti 3d": 66, "Ca 3d": 26, "N 2p": 5, "the rest": 3}}, "structure": {"cell": {"a": 6.025, "b": 7.364, "c": 5.288}, "sites": [["Ca", "4a", 0.0871, 0.1206, 0], ["Ti", "4a", 0.0663, 0.6264, 0.0251], ["N", "4a", 0.0449, 0.5929, 0.3797], ["N", "4a", 0.1171, 0.1604, 0.4622]], "relaxed_in": "r²SCAN", "starting_structure": "a calculated one from the Alexandria database"}, "ground_state": {"method": "r²SCAN", "program": "our DFT code", "energy_above_hull_meV_per_atom": 14, "magnetic_order": "none"}, "notes_on_the_results": {"notes": ["The remaining notes are on the crystal's structure and ground state.", "The crystal lies 14 meV per atom above another structure of this formula, a measured one (COD 4002732) in space group Pmmn."]}, "run_times": {"this_property": ["Our DFT code, r²SCAN single point with density of states, 2 runs (16 atoms, 80 k-points, 792-point k-mesh for the density of states): 39 to 41 s each on 16 vCPUs (AMD EPYC).", "Of these, the runs added for the analysis of the shells (methods run: r²SCAN) used 11 vCPU-minutes.", "Of these, the runs added for the analysis of the band edges (methods run: r²SCAN) used 10 vCPU-minutes.", "A calculation may also rest on runs that weren't added for it."]}}